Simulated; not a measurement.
{"material": "amorphous Si₇₅La₂₅ oxide", "nominal_atomic_percent": {"La": 8.7, "O": 65.22, "Si": 26.09}, "how_its_cells_were_made": "The learned potential PET-MAD-S 1.6 cooled 6 melts of about 100 atoms (starting temperature 3300 to 4200 K) at 73 to 93 K/ps, with its pressure corrected to DFT's, to 45% of their starting temperature, and then to 300 K in a few ps. VASP, in r²SCAN+rVV10 without spin, then relaxed each glass's atoms and volume at 0 K. Springs kept the hot anions from pairing. So fast a quench leaves more disorder than a real glass has, and the composition may really crystallise or unmix.", "cell": "Number 3 of 6. One cell's values scatter about the glass's.", "atoms_in_the_cell": {"La": 8, "O": 64, "Si": 26}, "structure": {"method": "A learned potential's quench, last relaxed in r²SCAN+rVV10 by our DFT code.", "cubic_cell_side_angstrom": 11.177, "positions_angstrom": {"La": [[3.84, 3.81, 9.34], [3.16, 1.93, 4.53], [0.77, 0.01, 2.52], [0.31, 3.3, 7.88], [7.96, 2.43, 9.77], [6.43, 3.67, 6.12], [1.61, 8.27, 0.43], [6.92, 7.56, 5.16]], "O": [[0.93, 5.29, 3.48], [10.29, 6.58, 10.01], [5.06, 5.81, 9.05], [3.27, 1.12, 8.19], [4.55, 3.54, 3.68], [4.17, 4.41, 0.34], [2.04, 4.85, 7.98], [5.24, 10.66, 8.02], [1.77, 10.9, 4.67], [9.62, 0.36, 9.83], [7.52, 10.3, 9.08], [0.4, 8.64, 2.52], [5.65, 2.16, 8.66], [3.2, 0.71, 10.77], [4.43, 6.02, 2.48], [8.16, 1.97, 7.45], [0.56, 3.78, 1.28], [0.19, 10.09, 0.13], [7.36, 9.77, 1.17], [10.15, 3.17, 10.26], [0.22, 1.4, 0.44], [10.18, 1.93, 5.77], [6.04, 5.48, 4.55], [9.18, 8.01, 0.65], [7.35, 1.18, 0.33], [2.09, 8.27, 5.01], [7.36, 2.68, 4.36], [1.9, 3.41, 5.89], [2.18, 5.93, 1.26], [0.96, 0.54, 9.25], [3.94, 7.08, 11.14], [0.72, 2.07, 3.69], [8.57, 5.43, 0.66], [7.33, 7.24, 2.29], [2.93, 1.09, 2.24], [9.54, 10.93, 7.31], [10.95, 6.27, 1.3], [6.88, 8.64, 7.16], [10.81, 5.23, 5.98], [6.94, 0.45, 2.89], [9.43, 1.43, 3.29], [8.09, 5.72, 6.19], [2.69, 9.78, 9.25], [4.26, 4.05, 6.89], [6.42, 6.56, 11.17], [10.86, 9.25, 4.93], [3.17, 7.93, 7.37], [9.51, 4.47, 8.06], [2.92, 5.94, 5.62], [6.53, 4.69, 2.08], [1.0, 7.89, 8.94], [9.86, 9.05, 9.12], [2.75, 9.93, 1.32], [9.96, 3.97, 3.94], [5.59, 8.48, 9.52], [1.54, 3.17, 10.03], [10.08, 6.79, 4.02], [9.0, 8.98, 3.15], [4.73, 7.93, 5.2], [4.97, 1.43, 6.15], [8.11, 0.33, 5.23], [5.14, 11.09, 1.11], [1.24, 9.72, 7.03], [9.99, 7.09, 7.45]], "Si": [[6.72, 0.1, 1.32], [1.24, 9.58, 5.39], [0.87, 5.22, 1.88], [2.07, 8.82, 8.08], [9.48, 5.61, 6.95], [3.56, 0.14, 1.1], [9.08, 10.39, 8.76], [7.13, 5.93, 1.28], [10.46, 8.35, 3.63], [8.95, 1.0, 6.44], [10.56, 7.65, 8.82], [10.74, 5.33, 4.37], [2.79, 4.62, 6.54], [10.42, 2.41, 4.17], [5.27, 6.99, 10.08], [2.58, 0.25, 9.36], [4.91, 1.05, 7.7], [3.32, 7.5, 5.76], [9.7, 6.52, 0.32], [0.35, 2.97, 11.07], [7.87, 1.26, 3.89], [11.11, 0.24, 10.5], [5.34, 4.86, 3.25], [8.18, 8.57, 1.8], [6.27, 9.45, 8.38], [3.79, 5.77, 1.01]]}}, "density": {"method": "The volume that VASP's r²SCAN+rVV10 gave after the learned potential's quench.", "known_error": "It was 4% from the measured density (root mean square) in 45 oxide glasses and dense films.", "g_per_cm3": 3.41}, "thermal_conductivity": {"method": "Calculated by the harmonic theory of Allen and Feldman, in r²SCAN+rVV10 without spin, by our plane-wave PAW DFT code. That relaxed the cell's atoms again at its volume, to 0.003 eV/Å, and found its force constants by perturbation theory, at 500 eV and Γ. They were interpolated to 4×4×4 wavevectors, with the long-ranged forces of the Born charges. A mode's diffusivity sums its couplings to the others by the heat flux, and we gave that sum's delta function a Gaussian's standard deviation of 1.4 meV, which is four spacings of the lower half of the modes. The modes have Bose–Einstein statistics, and the structure is frozen at every temperature. Anharmonicity, the long free paths of sound waves, any electrons' heat and a film's interfaces are left out.", "known_error": "It usually reads low, and it failed its check on films. For about 55 bulk oxide glasses at room temperature, it gave a median 0.8 of the measured value, and 0.65 to 1.1 for eight in ten. About a quarter of those were measured as diffusivities, which we multiplied by our own heat capacities. For 19 oxide and nitride films the median was 0.8 too, but that range was 0.5 to 1.6, and it predicted the changes between one laboratory's films no better than assuming none. In–Zn and In–Ga–Zn oxides read 0.45 to 0.75, and no oxide of Hf or Zr could be checked. Other temperatures are nearly unchecked, and the cold values can be much lower still, as Si₃N₄'s was at 100 K.", "at_300_k_w_per_m_k": 0.727, "along_x_y_and_z_at_300_k_w_per_m_k": [0.796, 0.687, 0.697], "by_temperature_w_per_m_k": {"100 K": 0.387, "150 K": 0.519, "200 K": 0.61, "250 K": 0.676, "300 K": 0.727, "400 K": 0.797, "500 K": 0.841, "600 K": 0.871}}, "dielectric_response": {"method": "Perturbation theory in r²SCAN+rVV10 by our DFT code, on a shifted 2×2×2 mesh, with the ions' part from the harmonic modes at Γ. One soft mode can dominate that part in a cell.", "known_error": "These weren't themselves checked against measurements. In 356 oxide cells both constants were a median 2% above those of a method in VASP, whose static constant erred by about 25% against measured oxides. That one was 1.6 to 1.8 times too high for five of nine films with much La or Zr, and only 0.4 to 0.6 of the four highest measured constants, those of Nb₂O₅, SrTa₂O₆, LaLuO₃ and a bismuth borate.", "electronic_dielectric_constant": 2.68, "static_dielectric_constant": 7.62, "mean_born_charges_e": {"La": 3.87, "O": -1.81, "Si": 3.26}}, "run_times": ["r²SCAN+rVV10 relaxation, perturbation theory with a field and Allen–Feldman sums in our DFT code (98 atoms): 490 s on 16 vCPUs (AMD EPYC)."]}